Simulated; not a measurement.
{"series": "Selective deposition: each precursor on a layer of BuSH [butanethiol] on aminated monoclinic HfO₂(001), with 3.8 bridging NH₂ and 3.8 bridging OH per nm²", "what_changes": "the precursor", "about": "These values are gathered from the members' own records, and the series may have further members that aren't given here. A pair of members is compared in the methods that have both. The methods disagree on it if two put it in opposite orders, each by more than any stated margin, and it's otherwise too close to tell if one is within that margin. Signs are counted likewise. A percentage is null where the mean size is within the margin. Agreement between methods doesn't show that they're right.", "quantities": [{"quantity": "the whole precursor's adsorption energy on the full layer, in eV", "methods_and_checks": ["Plane-wave PAW DFT on slabs in the DFT code. Learned potentials proposed the structures, r²SCAN+rVV10 converged them, and any other method is a single point on those. Energies have no zero-point terms. Each member has the fastest of its searched reactions, by transition-state theory at 250 °C and 10 Pa, so the sort can change along the series. A product can fall back until its by-product leaves, or until a further step uses it up, which is assumed to take a second. An H atom that splits off an arriving molecule on a metal is assumed not to return. The layer is one packing in a small periodic cell, on an ideal slab, and a missing molecule repeats in every cell. A real layer has a range of gaps, and boundaries and dirt, and can spread aside to make room. A co-reactant can also change it, as by hydrolysing a silane's remaining ligands. So these numbers don't say whether a real film grows. No barrier in a layer has been checked against a measurement. Forty cases on layers were searched again, from another seed and with twice the effort. In r²SCAN+rVV10, 76 bound states moved by 0.06 eV on average (5% of the binding), and three were lower by 0.2 to 0.9 eV. 126 reactions' tops moved by 0.15 eV (13% of their mean distance from the gas's level): 12 were lower by 0.2 to 1.3 eV, and 14 higher by 0.2 to 1.0. So the fastest rate at 250 °C moved over a hundredfold on 17 of 75 faces. Both searches share their potentials and their rules for sites, and can miss the same path. These are calculated steps on ideal slabs, and no forecast of whether or where a film grows, even where the methods agree. A rule that we built on such steps called 22 of 50 published cases of selective deposition rightly (44%), where always saying “no selectivity” gets 25."], "members": [{"member": "HfCl₄ [hafnium tetrachloride]", "r²SCAN+rVV10": -0.35, "rev-vdW-DF2": -0.29, "optB88-vdW": -0.46, "HSE06-D3(BJ)": -0.44, "ωB97M-V": -0.4}, {"member": "MoCl₅ [molybdenum pentachloride]", "r²SCAN+rVV10": -0.46, "rev-vdW-DF2": -0.4, "optB88-vdW": -0.6, "HSE06-D3(BJ)": -0.55}, {"member": "MoO₂Cl₂ [dichlorodioxomolybdenum]", "r²SCAN+rVV10": -0.37, "rev-vdW-DF2": -0.26, "optB88-vdW": -0.43, "HSE06-D3(BJ)": -0.43, "ωB97M-V": -0.4}, {"member": "Ru(tmm)(CO)₃ [tricarbonyl(trimethylenemethane)ruthenium]", "r²SCAN+rVV10": -0.43, "rev-vdW-DF2": -0.33, "optB88-vdW": -0.55, "HSE06-D3(BJ)": -0.41, "ωB97M-V": -0.48}]}, {"quantity": "the energy of the fastest reaction's top on the full layer, from the reactants, in eV"}, {"quantity": "the whole precursor's adsorption energy on the layer with one molecule missing, in eV", "methods_and_checks": ["Plane-wave PAW DFT on slabs in the DFT code. Learned potentials proposed the structures, r²SCAN+rVV10 converged them, and any other method is a single point on those. Energies have no zero-point terms. Each member has the fastest of its searched reactions, by transition-state theory at 250 °C and 10 Pa, so the sort can change along the series. A product can fall back until its by-product leaves, or until a further step uses it up, which is assumed to take a second. An H atom that splits off an arriving molecule on a metal is assumed not to return. The layer is one packing in a small periodic cell, on an ideal slab, and a missing molecule repeats in every cell. A real layer has a range of gaps, and boundaries and dirt, and can spread aside to make room. A co-reactant can also change it, as by hydrolysing a silane's remaining ligands. So these numbers don't say whether a real film grows. No barrier in a layer has been checked against a measurement. Forty cases on layers were searched again, from another seed and with twice the effort. In r²SCAN+rVV10, 76 bound states moved by 0.06 eV on average (5% of the binding), and three were lower by 0.2 to 0.9 eV. 126 reactions' tops moved by 0.15 eV (13% of their mean distance from the gas's level): 12 were lower by 0.2 to 1.3 eV, and 14 higher by 0.2 to 1.0. So the fastest rate at 250 °C moved over a hundredfold on 17 of 75 faces. Both searches share their potentials and their rules for sites, and can miss the same path. These are calculated steps on ideal slabs, and no forecast of whether or where a film grows, even where the methods agree. A rule that we built on such steps called 22 of 50 published cases of selective deposition rightly (44%), where always saying “no selectivity” gets 25."], "members": [{"member": "HfCl₄ [hafnium tetrachloride]", "r²SCAN+rVV10": -2.11, "rev-vdW-DF2": -1.74, "optB88-vdW": -2.0, "HSE06-D3(BJ)": -2.43, "ωB97M-V": -2.37}, {"member": "MoCl₅ [molybdenum pentachloride]", "r²SCAN+rVV10": -1.3, "rev-vdW-DF2": -1.1, "optB88-vdW": -1.45, "HSE06-D3(BJ)": -1.5}, {"member": "MoO₂Cl₂ [dichlorodioxomolybdenum]", "r²SCAN+rVV10": -1.63, "rev-vdW-DF2": -1.32, "optB88-vdW": -1.54, "HSE06-D3(BJ)": -1.9, "ωB97M-V": -1.75}, {"member": "Ru(tmm)(CO)₃ [tricarbonyl(trimethylenemethane)ruthenium]", "r²SCAN+rVV10": -0.82, "rev-vdW-DF2": -0.7, "optB88-vdW": -1.03, "HSE06-D3(BJ)": -0.9, "ωB97M-V": -0.95}]}, {"quantity": "the energy of the fastest reaction's top on the layer with one molecule missing, from the reactants, in eV"}]}